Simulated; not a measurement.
{"formula": "HgSn3SbP", "space_group": "P2_1/m", "property": "orbital make-up of the electronic states", "method": {"name": "r²SCAN+rVV10, with Löwdin's projections of the states", "program": "our DFT code", "known_error": "In our tests on 61 crystals, our DFT code and VASP agreed within 0.05 eV on a centre and 1 point on a share nine times in ten, but another choice of orbitals often changes a share by 10 to 60% of itself, and typically moves a centre by 0.1 eV, or by 0.3 for an early metal's d and 0.7 for a metal's p."}, "notes": ["Our DFT code projects the states on free atoms' orbitals, made orthogonal by Löwdin's method, and our own script averages over energy, so counts and shares are approximate.", "A shell's centre is the mean energy of the middle 80% of its filled states, over all its element's atoms, and its marks are the means around their 10% and 90% points. Its count includes its share of the bonds, so a formally empty shell has one too.", "Energies are from the Fermi level, and states are counted down to −17 eV. A shell may have gaps between its marks, so its centre is a mean and needn't be a level. Weight in a distant band can pull a mark far out, and the centre too.", "Densities of states are of both spins, and are converged to about 5%, except beside narrow peaks and in dips. Those at the Fermi level are averaged over about 0.1 eV, so beside a steep edge they take in its tail.", "The rest of the states lies in shells that aren't named, such as most elements' outer s, or in no orbital, as between the atoms. Most metals' empty p shells aren't projected on, so their neighbours' counts and shares take in part of that weight.", "These states are calculated without spin–orbit coupling, which would split Hg 5d, Sb 5p and Sn 5p."], "values": {"filled_shells": {"Hg 5d": {"electrons_per_atom": 9.9, "centre_eV": -7.41, "lower_mark_eV": -7.9, "upper_mark_eV": -6.9}, "Sn 5s": {"electrons_per_atom": 1.7, "centre_eV": -6.66, "lower_mark_eV": -10.6, "upper_mark_eV": -1.7}, "Sn 5p": {"electrons_per_atom": 2.3, "centre_eV": -3.69, "lower_mark_eV": null, "upper_mark_eV": -0.8}, "Sb 5s": {"electrons_per_atom": 1.7, "centre_eV": -9.16, "lower_mark_eV": -11.3, "upper_mark_eV": -4.3}, "Sb 5p": {"electrons_per_atom": 3.3, "centre_eV": -2.9, "lower_mark_eV": -7.3, "upper_mark_eV": -0.8}, "P 3p": {"electrons_per_atom": 3.7, "centre_eV": -3.54, "lower_mark_eV": -7.7, "upper_mark_eV": -1.1}}, "states_at_the_fermi_level_per_eV_per_atom": 0.3, "mean_states_per_eV_per_atom_in_ranges_from_the_fermi_level": {"−1.5 to 0 eV": 0.41, "−0.3 to 0 eV": 0.29, "0 to 0.3 eV": 0.34, "0 to 1.5 eV": 0.41}, "shares_at_the_fermi_level_percent": {"Sn 5p": 57, "Sb 5p": 10, "P 3p": 8, "Sn 5s": 8, "Sb 5s": 2, "Hg 5d": 1, "the rest": 14}, "states_at_the_fermi_level_per_eV_per_atom_of_its_element": {"Hg 5d": 0.011, "Sn 5s": 0.048, "Sn 5p": 0.35, "Sb 5s": 0.041, "Sb 5p": 0.18, "P 3p": 0.15}}, "structure": {"cell": {"a": 7.206, "b": 4.022, "c": 11.468, "beta": 102.54}, "sites": [["Hg", "2e", 0.1435, 0.25, 0.179], ["Sn", "2e", 0.0674, 0.25, 0.6812], ["Sn", "2e", 0.546, 0.25, 0.6796], ["Sn", "2e", 0.7359, 0.25, 0.0147], ["Sb", "2e", 0.7364, 0.25, 0.4455], ["P", "2e", 0.3799, 0.25, 0.8709]], "relaxed_in": "r²SCAN+rVV10", "starting_structure": "a calculated one from the Alexandria database"}, "ground_state": {"method": "r²SCAN+rVV10", "program": "our DFT code", "energy_above_hull_meV_per_atom": 83, "magnetic_order": "none"}, "notes_on_the_results": {"notes": ["Part of Sn 5p lies far down, among the s bands, which pull its lower mark down to −9.6 eV, so that isn't given as a value.", "Within 1.5 eV of the Fermi level the density of states, per eV and atom and averaged over about 0.1 eV, is highest (0.52) at −1.25 eV. Within 1.5 eV of the Fermi level it is lowest (0.27) at −0.25 eV."]}, "run_times": {"this_property": ["Our DFT code, r²SCAN+rVV10 single point with density of states (12 atoms, 180 k-points, 960-point k-mesh for the density of states): 51 s on 16 vCPUs (AMD EPYC)."]}}